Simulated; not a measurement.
{"formula": "InSiTe3", "space_group": "P-31m", "property": "point defect", "of": {"defect": "interstitial H"}, "method": {"name": "DD-RSH-CAM supercell at one k-point, with the atoms held where r²SCAN+rVV10 left them after a search in PBEsol, and corrected for its size", "program": "VASP 6.6.1, with our DFT code for the band gap and the permittivities, and pydefect 0.10.1 for the correction", "known_error": "Hydrogen's levels were 0.13 eV from measured ones on average in eight semiconductors."}, "notes": ["Charges from +1 to −1 were calculated, in a supercell of 50 atoms whose images lie 10.1 Å apart. There, at one mean-value k-point, away from Γ, VASP relaxed twelve defect structures with PBEsol, and then, with r²SCAN+rVV10, the best at each charge that the defect held. A relaxation stops, often at its first step in the second functional, once it is predicted to gain under 4 meV more in the first or 8 meV in the second, and that gain is counted. One that runs out of steps may have up to 50 meV left. The size correction (after Kumagai and Oba) uses a static permittivity of 9 to 21 by axis.", "Only its likeliest places were calculated, so a lower one may have been missed. Only the nearest neighbours are listed, so longer bonds may be left out.", "The remaining notes are on the crystal's structure and ground state.", "Without spin–orbit coupling, a narrow gap in r²SCAN+rVV10 of a compound of Sb, Te, Hg or Tl can be too wide as well as too narrow.", "With spin–orbit coupling a gap in r²SCAN+rVV10 is usually too narrow, so it needn't be nearer the real one than the gap without."], "structure": {"cell": {"a": 7.076, "c": 7.212}, "sites": [["In", "2c", "1/3", "2/3", 0], ["Si", "2e", 0, 0, 0.1602], ["Te", "6k", 0.3389, 0, 0.2627]], "relaxed_in": "r²SCAN+rVV10", "starting_structure": "a calculated one from the Materials Project"}, "values": {"host_band_gap_eV": 1.04, "stable_charges": [1, -1], "transition_levels": [{"charges": "+1/-1", "above_valence_band_eV": 0.87, "below_conduction_band_eV": 0.17}]}, "ground_state": {"method": "r²SCAN+rVV10", "program": "our DFT code", "energy_above_hull_meV_per_atom": 0, "magnetic_order": "none"}, "notes_on_the_results": {"notes": ["VASP then ran DD-RSH-CAM on three of the defect's structures and on the perfect cell, with the atoms held. Those are the states that were stable in r²SCAN or might become so, and the hybrid hasn't tested any other charge. The valence-band top is the perfect cell's highest level, moved by r²SCAN's step from its k-point to the true top, and the gap of 1.0 eV is DD-RSH-CAM's by our DFT code. These values leave out spin–orbit coupling, which narrows the ground state's gap by 0.10 eV. DD-RSH-CAM's share of exact exchange falls from 100% at short range to 9% at long range, which is the inverse of the crystal's electronic permittivity, and is half way between at 0.4 Å.", "As the Fermi level rises through the gap, the defect's charge goes from +1 to −1. (+1/−1) lies 0.87 eV above the valence-band top and 0.17 eV below the conduction-band bottom. It takes more than one electron at once (negative U), and there the charge 0 lies 0.16 eV higher by a hydrogen-like estimate.", "Counting from the valence-band top, the study from r²SCAN+rVV10's energies, in HSE06's gap of 1.0 eV, has (+1/−1) at 0.81 eV. That puts (+1/−1) 0.15 eV below HSE06's conduction-band bottom.", "At a charge of +1, it has 1 Te at 1.70 Å. At a charge of −1, it has 1 Si at 1.49 Å."]}, "run_times": {"this_property": ["Our DFT code, r²SCAN DFPT permittivity and Born charges with their ground state (10 atoms, 81 k-points, 192-point k-mesh for the density and further k-points of its own for the field's response): 61 s on 16 vCPUs (AMD EPYC).", "Our DFT code, RPA@r²SCAN dielectric matrix at one q-point with its ground state (10 atoms, 3 k-points, 1,305 empty bands, 150 eV screening cutoff): 30 s on 16 vCPUs (AMD EPYC).", "Our DFT code, DD-RSH-CAM single point (10 atoms, 4×4×4 k-mesh): 46 s on 16 vCPUs (AMD EPYC).", "Our DFT code, DD-RSH-CAM's screened stand-in single point with band energies (10 atoms, 4×4×4 k-mesh, bands at 3 k-points): 1.8 min on 16 vCPUs (AMD EPYC).", "Our DFT code, r²SCAN single point, 2 runs (10 atoms): 5 s (4×4×4 k-mesh) and 7 s (150 k-points) on 4 vCPUs (AMD EPYC).", "Our DFT code, r²SCAN single point with band energies (10 atoms, 81 k-points, bands at 66 k-points): 5 s on 16 vCPUs (AMD EPYC).", "Our DFT code, r²SCAN single point with band energies, 4 runs (10 atoms): from 6 s (4×4×4 k-mesh, bands at 4 k-points) to 8 s (81 k-points, bands at 33 k-points) on 4 vCPUs (AMD EPYC), summing to 29 s.", "Our DFT code, HSE06 single point with band energies (10 atoms, 4×4×4 k-mesh, bands at 3 k-points): 86 s on 16 vCPUs (AMD EPYC).", "Our DFT code, r²SCAN DFPT Γ-point phonons, permittivity and Born charges with their ground state (10 atoms, 81 k-points, 192-point k-mesh for the density and further k-points of its own for the field's response): 76 s on 16 vCPUs (AMD EPYC).", "pydefect, finite-size charge corrections, 14 runs: 2 to 3 s each on 4 vCPUs (AMD EPYC), summing to 41 s.", "Its runs, timed or not, include those on the perfect crystal, and the semilocal search for the defect's structures."]}}